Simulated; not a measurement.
{"formula": "ZnBeS2", "space_group": "I-42d", "property": "elastic stiffness", "method": {"name": "r²SCAN, from the stresses under strains of about 1% with the atoms relaxed, at 0 K", "program": "dft", "known_error": "In our tests of r²SCAN on semiconductors and insulators without moments, the bulk modulus was typically 6% from the measured one (167 crystals), and the shear modulus 4%, mostly too high (57)."}, "notes": ["The constants are the independent ones, in Voigt's notation, with x along a and y in the plane of a and b.", "The first three moduli are a polycrystal's, as Hill's means of Reuss's and Voigt's bounds, and they give the sound speeds and the Debye temperature. The hydrostatic bulk modulus is a single crystal's, in the limit of zero pressure. The minimum conductivity is Cahill's estimate of what vibrations alone would carry in the same solid fully disordered, at high temperature, and isn't the crystal's.", "An elastically stable crystal can still have unstable vibrations.", "The remaining notes are on the crystal's structure and ground state.", "The gap in r²SCAN is typically 20 to 30% too narrow, by our tests."], "values": {"bulk_modulus_GPa": 87.5, "shear_modulus_GPa": 50.1, "young_modulus_GPa": 126, "poisson_ratio": 0.26, "elastically_stable": true, "elastic_constants_GPa": {"C11": 135, "C12": 65.7, "C13": 65.1, "C33": 127, "C44": 65.6, "C66": 66.2}, "density_g_per_cm3": 3.42, "hydrostatic_bulk_modulus_GPa": 87.5, "bulk_modulus_bounds_GPa": [87.5, 87.5], "shear_modulus_bounds_GPa": [47.4, 52.8], "universal_anisotropy_index": 0.58, "bulk_over_shear_modulus": 1.75, "young_moduli_along_x_y_z_GPa": [91.1, 91.1, 84.4], "linear_compressibilities_along_x_y_z_per_TPa": [3.64, 3.64, 4.15], "longitudinal_sound_speed_km_per_s": 6.71, "transverse_sound_speed_km_per_s": 3.83, "mean_sound_speed_km_per_s": 4.25, "debye_temperature_K": 494, "minimum_lattice_thermal_conductivity_W_per_m_K": 1.2}, "structure": {"cell": {"a": 5.152, "c": 10.126}, "sites": [["Zn", "4a", 0, 0, 0], ["Be", "4b", 0, 0, 0.5], ["S", "8d", 0.284, 0.25, 0.125]], "relaxed_in": "r²SCAN", "starting_structure": "a calculated one from the Alexandria database"}, "ground_state": {"method": "r²SCAN", "program": "dft", "energy_above_hull_meV_per_atom": 12, "magnetic_order": "none"}, "run_times": {"this_property": ["r²SCAN relaxation in a fixed cell for the elastic constants, 4 runs (8 atoms, 128 k-points, 5 steps): 17 to 55 s each on 4 vCPUs (AMD EPYC), summing to 1.8 min."]}}